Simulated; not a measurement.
{"material": "amorphous Ti₅₀La₂₈Ge₁₃Ta₉ oxide", "family": "optical oxide films and glasses", "design": {"base": "Ti", "second": "Ta", "second_percent": 9, "third": "La", "third_percent": 28, "fourth": "Ge", "fourth_percent": 13}, "nominal_atomic_percent": {"Ge": 4.48, "La": 9.64, "O": 65.58, "Ta": 3.1, "Ti": 17.21}, "method": "One cell of this glass, which learned potentials quenched from the melt and DFT then relaxed. One cell's values scatter about the glass's. Springs kept the hot anions from pairing. So fast a quench leaves more disorder than a real glass has, and the composition may really crystallise or unmix. VASP then calculated the cells in r²SCAN+rVV10 at one k-point, without spin. A cell counts as relaxed if no force is over 0.15 eV/Å. A learned potential proposes how the ions follow a strain or a field, and directions in which it slides are pinned. That can leave one cell's modulus a fifth too high. The moduli are Voigt's averages, an upper bound. Neighbours are counted within 1.32 times the cation's usual distance to its three nearest anions, and their means are over the cations. The mean bond length averages each kind of bond's median. The formation energy is from the elements' crystals and molecules, whose runs had their own cutoff and k-meshes, with no correction. The electrons' responses are plain r²SCAN's. The spectrum is of independent electrons on a finer mesh, with the empty bands raised by HSE06's shift. Tauc's line is fitted where α is 30,000 to 200,000 per cm, and no gap is given where it ends well below the cells' lowest transitions. The index is at 633 nm, from ε∞ in a finite field, with that spectrum's dispersion.", "check_against_measurements": {"summary": "Against measurements on dense films and bulk glasses of oxides and oxynitrides, this method's mean error, and its root-mean-square error in a change, were: density 1% low and 5% (45 cases); Young's modulus 18% low and 21% (29 cases); index 1% high and 3% (34 cases); dielectric constant κ 3% low and 37% (76 cases); Tauc gap 13% low and 23% (31 cases, and 1 with no value). Over amorphous materials of all sorts, they were 1% high and 2% for 50 bond lengths, and 1% high and 13% for 53 coordination numbers. No formation energy or thermal conductivity was compared.", "properties": {"density": {"bar": "met", "least_change_taken_as_resolved": "12%"}, "Young's modulus": {"bar": "missed, with an error in a change of 21% (23% among films), against a bar of 11% and 64% for predicting no change", "least_change_taken_as_resolved": "26%"}, "refractive index": {"bar": "missed, with an error in a change of 4.1% among films, against a bar of 3.5% and 19% for predicting no change", "least_change_taken_as_resolved": "7%"}, "dielectric constant κ": {"bar": "missed, with an error in a change of 37% (45% among films), against a bar of 15% and 90% for predicting no change", "least_change_taken_as_resolved": "57%"}, "Tauc gap": {"bar": "missed, with an error in a change of 23%, against a bar of 9% and 39% for predicting no change", "least_change_taken_as_resolved": "26%"}, "mean bond length": {"bar": "missed, with an error in a change of 2.7% among films, against a bar of 2% and 22% for predicting no change", "least_change_taken_as_resolved": "4%"}, "mean coordination number": {"bar": "missed, with an error in a change of 13% (15% among films), against a bar of 10% and 69% for predicting no change", "least_change_taken_as_resolved": "17%"}}}, "atoms_in_the_cell": {"Ge": 5, "La": 9, "O": 65, "Ta": 3, "Ti": 17}, "density_g_per_cm3": 5.261, "youngs_modulus_gpa": 94.024, "mean_coordination": 6.029, "mean_bond_length_angstrom": 2.136, "formation_energy_ev_per_atom": -3.222, "static_dielectric_constant": 25.446, "refractive_index": 2.178, "tauc_gap_ev": 4.302, "bulk_modulus_gpa": 92.263, "shear_modulus_gpa": 35.343, "electronic_dielectric_constant": 4.538, "hse06_gap_between_levels_at_gamma_ev": 4.216, "failures": [], "structure_from_the_learned_potential": {"cubic_cell_side_angstrom": 10.841, "positions_angstrom": {"Ge": [[10.359, 2.6, 5.36], [0.05, 5.377, 6.329], [0.885, 10.511, 1.831], [6.513, 10.144, 1.918], [3.796, 4.284, 10.403]], "La": [[2.948, 6.325, 7.372], [2.187, 0.587, 5.98], [3.778, 8.981, 10.697], [3.766, 1.907, 2.041], [8.893, 8.283, 0.041], [7.178, 3.93, 0.123], [6.462, 5.461, 5.291], [0.514, 5.027, 10.154], [9.798, 5.018, 2.917]], "O": [[4.531, 7.865, 8.789], [5.095, 6.9, 6.45], [5.695, 9.854, 7.088], [7.438, 7.838, 8.783], [10.061, 7.341, 8.793], [6.219, 9.174, 4.309], [7.879, 3.865, 2.365], [7.826, 10.813, 5.571], [3.356, 0.497, 10.747], [5.029, 7.501, 1.183], [9.087, 4.177, 9.205], [10.346, 3.627, 1.047], [10.321, 0.833, 2.335], [6.066, 2.163, 1.52], [5.888, 3.579, 4.016], [10.526, 0.754, 5.231], [5.554, 0.779, 9.21], [1.834, 8.108, 9.524], [10.267, 9.749, 9.752], [7.438, 8.634, 2.206], [2.837, 5.363, 9.482], [3.296, 7.612, 3.426], [9.334, 2.097, 6.99], [5.746, 1.244, 4.238], [5.169, 3.76, 9.451], [7.886, 5.464, 7.38], [2.668, 3.046, 0.147], [7.215, 2.481, 8.841], [10.589, 9.132, 1.653], [2.165, 0.365, 2.872], [3.284, 2.23, 8.451], [1.501, 9.408, 4.463], [1.387, 8.107, 6.769], [6.24, 3.315, 6.71], [7.634, 0.411, 2.721], [3.924, 10.156, 4.919], [2.902, 4.524, 3.129], [3.835, 4.264, 5.838], [7.551, 6.193, 0.789], [0.422, 2.444, 9.689], [3.227, 2.22, 4.47], [2.157, 9.095, 1.633], [4.687, 1.287, 6.573], [0.314, 7.161, 3.648], [0.721, 5.241, 7.891], [0.898, 0.648, 0.362], [1.523, 5.511, 5.407], [5.41, 6.032, 3.252], [7.584, 7.886, 6.209], [9.605, 4.253, 5.82], [10.438, 6.575, 1.04], [8.773, 2.197, 4.206], [1.626, 10.765, 8.391], [1.172, 2.743, 6.154], [9.493, 9.308, 4.235], [2.23, 6.418, 1.254], [4.633, 4.791, 1.011], [7.921, 6.699, 3.748], [8.553, 1.633, 0.029], [0.405, 3.427, 3.929], [9.964, 6.859, 6.046], [8.172, 10.744, 8.384], [4.77, 10.222, 2.12], [6.926, 10.148, 0.175], [10.217, 9.525, 6.834]], "Ta": [[0.557, 8.99, 8.527], [2.122, 1.394, 9.65], [5.926, 8.136, 7.614]], "Ti": [[3.188, 9.366, 3.389], [5.262, 2.25, 8.2], [8.314, 3.56, 7.77], [10.296, 1.961, 0.408], [4.886, 2.746, 5.363], [7.325, 0.681, 9.731], [0.884, 7.555, 1.965], [6.487, 6.924, 2.047], [8.705, 7.061, 7.562], [9.254, 0.426, 3.762], [7.022, 2.408, 3.071], [3.703, 5.982, 2.336], [7.874, 8.42, 4.384], [0.26, 8.403, 5.234], [5.676, 10.634, 5.351], [9.067, 0.189, 6.799], [2.208, 3.84, 4.717]]}}, "structure_relaxed_by_dft": {"cubic_cell_side_angstrom": 10.817, "positions_angstrom": {"Ge": [[10.324, 2.592, 5.316], [0.036, 5.367, 6.287], [0.897, 10.493, 1.829], [6.489, 10.094, 1.924], [3.792, 4.307, 10.371]], "La": [[2.944, 6.291, 7.327], [2.195, 0.598, 5.975], [3.774, 8.974, 10.679], [3.751, 1.912, 2.039], [8.87, 8.266, 0.043], [7.161, 3.915, 0.119], [6.48, 5.444, 5.292], [0.5, 5.023, 10.114], [9.772, 5.006, 2.903]], "O": [[4.504, 7.841, 8.773], [5.083, 6.869, 6.43], [5.682, 9.831, 7.08], [7.421, 7.822, 8.777], [10.054, 7.328, 8.792], [6.228, 9.156, 4.295], [7.847, 3.852, 2.364], [7.791, 10.816, 5.566], [3.363, 0.504, 10.732], [5.021, 7.491, 1.185], [9.058, 4.151, 9.218], [10.326, 3.617, 1.039], [10.304, 0.833, 2.322], [6.044, 2.142, 1.512], [5.886, 3.582, 4.011], [10.499, 0.739, 5.219], [5.523, 0.793, 9.211], [1.804, 8.124, 9.572], [10.213, 9.768, 9.728], [7.424, 8.583, 2.204], [2.818, 5.38, 9.454], [3.325, 7.588, 3.433], [9.311, 2.107, 6.97], [5.713, 1.248, 4.208], [5.161, 3.776, 9.411], [7.889, 5.452, 7.386], [2.664, 3.051, 0.121], [7.196, 2.46, 8.806], [10.561, 9.114, 1.649], [2.174, 0.357, 2.893], [3.284, 2.223, 8.393], [1.512, 9.373, 4.468], [1.386, 8.101, 6.782], [6.229, 3.34, 6.703], [7.621, 0.391, 2.716], [3.93, 10.123, 4.931], [2.906, 4.476, 3.101], [3.809, 4.258, 5.824], [7.554, 6.171, 0.77], [0.414, 2.428, 9.647], [3.228, 2.211, 4.471], [2.152, 9.066, 1.652], [4.728, 1.289, 6.551], [0.3, 7.148, 3.635], [0.697, 5.2, 7.849], [0.923, 0.671, 0.367], [1.51, 5.51, 5.363], [5.405, 6.006, 3.252], [7.557, 7.858, 6.203], [9.563, 4.259, 5.739], [10.403, 6.557, 1.029], [8.743, 2.176, 4.189], [1.629, 10.748, 8.369], [1.162, 2.757, 6.124], [9.468, 9.29, 4.238], [2.222, 6.398, 1.276], [4.639, 4.803, 1.007], [7.928, 6.652, 3.729], [8.52, 1.625, 0.028], [0.413, 3.394, 3.884], [9.935, 6.864, 6.033], [8.116, 10.704, 8.35], [4.745, 10.178, 2.135], [6.886, 10.105, 0.176], [10.18, 9.506, 6.833]], "Ta": [[0.562, 9.001, 8.528], [2.135, 1.413, 9.635], [5.907, 8.109, 7.601]], "Ti": [[3.197, 9.346, 3.396], [5.257, 2.261, 8.174], [8.293, 3.551, 7.76], [10.269, 1.957, 0.386], [4.885, 2.75, 5.339], [7.29, 0.671, 9.711], [0.865, 7.538, 1.952], [6.471, 6.88, 2.031], [8.697, 7.057, 7.573], [9.238, 0.408, 3.744], [7.002, 2.391, 3.062], [3.696, 5.962, 2.343], [7.863, 8.371, 4.374], [0.259, 8.387, 5.238], [5.688, 10.62, 5.349], [9.037, 0.195, 6.798], [2.207, 3.828, 4.704]]}}, "run_times": ["melt and quench on the learned potential PET-MAD-S 1.6 (with VASP's single points, to correct its pressure), 6 runs (96 to 104 atoms): 9,037 to 14,519 s each on 4 vCPUs (AMD EPYC).", "r²SCAN+rVV10 relaxation in VASP, 6 runs (96 to 104 atoms): 1,707 to 3,085 s each on 16 vCPUs (AMD EPYC, Intel Xeon).", "r²SCAN response to a field in VASP, 4 runs (99 to 104 atoms): 1,836 to 4,174 s each on 16 vCPUs (AMD EPYC, Intel Xeon).", "r²SCAN+rVV10 force constants in VASP, 4 runs (99 to 104 atoms): 1,896 to 4,065 s each on 16 vCPUs (AMD EPYC).", "r²SCAN+rVV10 elastic constants in VASP, 6 runs (96 to 104 atoms): 2,926 to 6,471 s each on 16 vCPUs (AMD EPYC, Intel Xeon).", "HSE06 levels in VASP, 4 runs (99 to 104 atoms): 252 to 521 s each on 16 vCPUs (AMD EPYC, Intel Xeon).", "r²SCAN optical spectrum in VASP, 4 runs (99 to 104 atoms): 673 to 1,876 s each on 16 vCPUs (AMD EPYC, Intel Xeon)."]}